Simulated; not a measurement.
{"formula": "SrCaI4", "space_group": "P2/m", "property": "effective masses", "method": {"name": "r²SCAN+rVV10 without spin–orbit coupling or phonons, as the bare bands' conductivity masses, averaged over each edge's carriers at 300 K", "program": "The DFT code and BoltzTraP2 26.3.1", "known_error": "In our tests against HSE06 with spin–orbit coupling, r²SCAN's mean masses were 8% off for the electrons of 12 semiconductors and 13% off for the holes of nine, which were mostly too light."}, "notes": ["The layers lie in the bc plane.", "A carrier's mass is the harmonic mean over directions.", "The distance to the next band is the least at one k-point, among the states within 0.1 eV of the edge.", "Spin–orbit coupling on its heavy atoms can change the masses markedly.", "Coordinates of k are in the reciprocal axes of the conventional cell.", "The remaining notes are on the crystal's structure and ground state.", "The gap of a halide in r²SCAN+rVV10 is typically 25 to 35% too narrow, by our tests.", "With spin–orbit coupling a gap in r²SCAN+rVV10 is usually too narrow, so it needn't be nearer the real one than the gap without."], "structure": {"cell": {"a": 7.471, "b": 4.605, "c": 8.012, "beta": 110.67}, "sites": [["Sr", "1a", 0, 0, 0], ["Ca", "1f", 0, 0.5, 0.5], ["I", "2m", 0.2528, 0, 0.7387], ["I", "2n", 0.2574, 0.5, 0.2645]], "relaxed_in": "r²SCAN+rVV10", "starting_structure": "a calculated one from the Alexandria database"}, "values": {"electron_mass_mₑ": 0.67, "electron_masses_by_direction_mₑ": {"at 7° from c": 0.55, "along b": 0.62, "at 7° from the normal to the bc plane": 0.93}, "electron_mass_within_layers_mₑ": 0.59, "electron_density_of_states_mass_mₑ": 0.83, "effective_density_of_conduction_states_at_300_K_per_cm3": 1.9e+19, "conduction_bottom_at": "zone-boundary point k = (0.5, 0.5, −0.5)", "distance_to_the_next_conduction_band_eV": 0.1, "hole_mass_mₑ": 0.96, "hole_masses_by_direction_mₑ": {"at 2° from the normal to the bc plane": 0.48, "along b": 1.8, "at 2° from c": 1.9}, "hole_mass_within_layers_mₑ": 1.9, "hole_density_of_states_mass_mₑ": 1.1, "effective_density_of_valence_states_at_300_K_per_cm3": 3.1e+19, "valence_top_at": "Γ", "distance_to_the_next_valence_band_eV": 0.2}, "ground_state": {"method": "r²SCAN+rVV10", "program": "dft", "energy_above_hull_meV_per_atom": 12, "magnetic_order": "none"}, "run_times": {"this_property": ["r²SCAN+rVV10 single point with band energies, 2 runs (6 atoms, 36 k-points): 19 s (bands at 63 k-points) and 26 s (bands at 60 k-points) on 4 vCPUs (Intel Xeon).", "r²SCAN+rVV10 single point with band energies, 4 runs (6 atoms, 36 k-points): from 7 s (bands at 320 k-points) to 18 s (bands at 281 k-points) on 16 vCPUs (Intel Xeon), summing to 54 s.", "BoltzTraP2, band interpolation and Boltzmann transport (6 atoms, 5 bands, 630 irreducible k-points): 28 s on 4 vCPUs (AMD EPYC).", "Together these used 19 vCPU-minutes."]}}